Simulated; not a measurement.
{"formula": "NbSb3(PO4)6", "space_group": "R3", "property": "electric field gradients and quadrupole couplings", "method": {"name": "r²SCAN", "program": "dft", "known_error": "In our tests on 74 crystals, 83 quadrupole couplings of various elements lay typically 10% from the measured ones, and within 25% four times in five, though small ones can be far off."}, "notes": ["The gradients are for atoms at rest. Vzz is the tensor's principal value of largest size. A coupling is the size of eQVzz/h, for the isotope's tabulated quadrupole moment Q (Stone, IAEA, INDC(NDS)-0833, 2021). A site's number counts its element's sites in the structure's order.", "Spin–orbit coupling is left out, which can move the gradients at and beside Sb. In our tests it moved some heavy elements' by next to nothing, and Bi's in Bi₂Se₃ by over half.", "The remaining notes are on the crystal's structure and ground state.", "The gap in r²SCAN is typically 20 to 30% too narrow, by our tests."], "caution": "The crystal's structure or ground state is in some doubt; see the notes after the results.", "structure": {"cell": {"a": 8.567, "c": 22.251}, "sites": [["Nb", "3a", 0, 0, -0.0034], ["Sb", "3a", 0, 0, 0.2117], ["Sb", "3a", 0, 0, 0.4958], ["Sb", "3a", 0, 0, 0.7151], ["P", "9b", -0.0296, 0.2532, 0.1082], ["P", "9b", 0.0528, 0.6769, 0.2747], ["O", "9b", -0.0568, 0.145, 0.0501], ["O", "9b", 0.0824, 0.8686, 0.2633], ["O", "9b", 0.0029, 0.1783, 0.7707], ["O", "9b", 0.0657, 0.8452, 0.5583], ["O", "9b", 0.2131, 0.4462, 0.8292], ["O", "9b", 0.1583, 0.7006, 0.3339], ["O", "9b", 0.1204, 0.6361, 0.6188], ["O", "9b", 0.1628, 0.3944, 0.1154]], "relaxed_in": "r²SCAN", "starting_structure": "a calculated one from the Materials Project"}, "values": {"sites": {"Nb": {"Vzz_1e21_V_per_m2": 3.3, "asymmetry": 0.0, "isotope": "93Nb", "quadrupole_coupling_size_MHz": 25.5, "highest_NQR_line_MHz": 4.25}, "Sb1": {"Vzz_1e21_V_per_m2": 0.49, "asymmetry": 0.0, "Vzz_axis": "along c", "isotope": "121Sb", "quadrupole_coupling_size_MHz": 6.49, "highest_NQR_line_MHz": 1.95}, "Sb2": {"Vzz_1e21_V_per_m2": -5.66, "asymmetry": 0.0, "Vzz_axis": "along c", "isotope": "121Sb", "quadrupole_coupling_size_MHz": 74.4, "highest_NQR_line_MHz": 22.3}, "Sb3": {"Vzz_1e21_V_per_m2": -0.77, "asymmetry": 0.0, "Vzz_axis": "along c", "isotope": "121Sb", "quadrupole_coupling_size_MHz": 10.2, "highest_NQR_line_MHz": 3.05}, "P1": {"Vzz_1e21_V_per_m2": -3.78, "asymmetry": 0.16}, "P2": {"Vzz_1e21_V_per_m2": -2.83, "asymmetry": 0.2}, "O1": {"Vzz_1e21_V_per_m2": 9.63, "asymmetry": 0.21, "isotope": "17O", "quadrupole_coupling_size_MHz": 5.96, "highest_NQR_line_MHz": 1.77}, "O2": {"Vzz_1e21_V_per_m2": 13.9, "asymmetry": 0.26, "isotope": "17O", "quadrupole_coupling_size_MHz": 8.61, "highest_NQR_line_MHz": 2.55}, "O3": {"Vzz_1e21_V_per_m2": 13.5, "asymmetry": 0.38, "isotope": "17O", "quadrupole_coupling_size_MHz": 8.33, "highest_NQR_line_MHz": 2.43}, "O4": {"Vzz_1e21_V_per_m2": 10.4, "asymmetry": 0.2, "isotope": "17O", "quadrupole_coupling_size_MHz": 6.42, "highest_NQR_line_MHz": 1.91}, "O5": {"Vzz_1e21_V_per_m2": 12.8, "asymmetry": 0.4, "isotope": "17O", "quadrupole_coupling_size_MHz": 7.93, "highest_NQR_line_MHz": 2.31}, "O6": {"Vzz_1e21_V_per_m2": 14.5, "asymmetry": 0.12, "isotope": "17O", "quadrupole_coupling_size_MHz": 8.99, "highest_NQR_line_MHz": 2.69}, "O7": {"Vzz_1e21_V_per_m2": 9.45, "asymmetry": 0.07, "isotope": "17O", "quadrupole_coupling_size_MHz": 5.85, "highest_NQR_line_MHz": 1.75}, "O8": {"Vzz_1e21_V_per_m2": 8.64, "asymmetry": 0.33, "isotope": "17O", "quadrupole_coupling_size_MHz": 5.35, "highest_NQR_line_MHz": 1.57}}}, "ground_state": {"method": "r²SCAN", "program": "dft", "energy_above_hull_meV_per_atom": 2, "magnetic_order": "none"}, "notes_on_the_results": {"notes": ["By Löwdin's projections, Sb1's p orbital along the axis of Vzz holds 0.55 electrons, and the two across it 0.55 each on average; Sb2's p orbital along the axis of Vzz holds 0.50 electrons, and the two across it 0.46 each on average; Sb3's p orbital along the axis of Vzz holds 0.55 electrons, and the two across it 0.55 each on average. These counts move charge from anions to cations, so they compare only between sites with like neighbours, and to about 0.03 electron. In our tests an imbalance of under 0.2 electron followed the gradient poorly.", "The remaining notes are on the crystal's structure and ground state.", "The crystal's relaxation moved far from the starting structure."]}, "run_times": {"this_property": ["r²SCAN single point with electric field gradients (34 atoms, 98 k-points): 15 s on 16 vCPUs (AMD EPYC).", "r²SCAN single point (34 atoms, 98 k-points): 22 s on 16 vCPUs (AMD EPYC).", "Together these used 9.9 vCPU-minutes."]}}